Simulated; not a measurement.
{"property": "migration barrier of a dopant or an impurity", "host": "ZrO2", "host_structure": "tetragonal", "guest": "F", "defect": "interstitial F", "charge": -1, "unpaired_electrons": 0, "choice_of_charge": "A rough first look in r²SCAN tried the charges +1 and −1. This one was taken as the lowest of those over part of the gap. It needn't be the stable one at a given Fermi level.", "definition": "The highest point of the lowest path that was found on which the guest can travel without end in at least one direction, counted from the defect's lowest form (a form is a relaxed local minimum), at a fixed charge and spin. As for diffusion in equilibrium, the path needn't pass through that form, though a guest that starts there has to get out of it first. The guest may take a host atom's site while that atom stays beside it (within 3.3 Å for the lowest form, unless the path has a lower one, and about 4.7 Å on the way, or 0.3 Å more in the larger cell). It leaves out the energy to form the defect, and any trapping at others.", "method": "Plane-wave PAW DFT in our DFT code, on the host's r²SCAN lattice, with the supercell fixed and all atoms free. Forms were relaxed from many starts and joined by climbing-image elastic bands, in r²SCAN at 420 eV, in 96 sites with one mean-value k-point. The search then went on from its low forms and hops in 216 sites with the Γ point. In all it took 39 relaxations and 15 bands in r²SCAN. r²SCAN's barrier is from single points on the deciding structures, at 520 eV with one mean-value k-point. HSE06's adds to each of those the change from r²SCAN to HSE06 in the 96-site cell, where both relaxed the forms and the bands. HSE06 had no search of its own. The barrier has no spin polarisation. Single points at 420 eV, with the searches' k-points, then tested the lowest form and the highest saddle against r²SCAN's triplet and, if that lay under 2.5 eV above, against a start with opposite spins. Warnings about magnetism can come from those. A charged cell has a uniform background, and no correction, which would nearly cancel in a barrier. There is no zero-point, thermal, spin–orbit or added dispersion term.", "known_errors": "Against measured barriers of interstitials, r²SCAN missed 13 in covalent semiconductors, mostly silicon, by 0.11 eV on average (at worst 0.75 too low); 5 of H, Li and He in TiO₂, SnO₂ and In₂O₃ by 0.42 eV on average (at worst 1.15 too low); and 10 loosely measured ones, most in nitrides, by 0.43 eV on average (at worst 1.15 too low). HSE06 did about as well. None was of a halogen or in HfO₂, ZrO₂ or Al₂O₃, and a measured barrier can include trapping or be along a harder direction. The search can miss a lower form or path. A second one, with other random starts and twice the effort, moved 3 of 97 barriers by over 0.1 eV. VASP, on the same structures, came within 0.02 eV of 18 r²SCAN barriers of closed-shell defects in hosts with a gap, on average, and 0.11 at worst.", "doubts": ["Some of these results are doubtful; see the notes after them."], "migration_barrier_eV": {"r2SCAN": 1.34, "HSE06": 1.18}, "r2SCAN_barrier_is_for_travel": "in all three dimensions", "directions": {"about": "These are r²SCAN's as relaxed, and those by extent count from form A. Directions and planes are in the conventional cell, and stand for their equivalents, which together may span more dimensions than one path does. All but the lowest had a lighter search, and so are upper bounds.", "r2SCAN_barriers_by_extent_of_travel_eV": {"in all three dimensions": 1.34}}, "path": {"about": "Structures and energies here are r²SCAN's as relaxed, before the final single points, and energies count from form A. A letter stands for all of a form's copies by symmetry, and a hop may be taken either way. Up to five of the lowest forms are listed, with those on the path. Other atoms than those named may lie well off their sites.", "forms": {"A": {"r2SCAN_energy_eV": 0.0, "is": "F between the sites. Nearest to the guest are 8 O at 2.35 to 2.41 Å, 4 Zr at 2.44 to 2.45 Å and 2 Zr at 2.67 Å."}}, "hops": [{"hop": 1, "between": ["A", "A"], "largest_moves": "F by 3.6 Å", "r2SCAN_energies_along_it_eV": [0.0, 0.13, 0.4, 0.61, 1.04, 1.34, 1.04, 0.61, 0.4, 0.13, 0.0], "is_the_highest": true}], "a_sequence_of_hops_that_repeats": [1], "at_the_highest_saddle": "Nearest to the guest are 2 Zr at 2.04 Å and 2 O at 2.25 Å."}, "r2SCAN_as_relaxed_by_sites_in_the_supercell_eV": {"96": 1.31, "216": 1.34, "96, for the larger cell's form and saddle": 1.31}, "structures": {"about": "The cells are the host's r²SCAN ones. The atoms are those within 4.5 Å of the guest, in Å from it, as r²SCAN relaxed them. The saddle needn't lie beside the lowest form.", "space_group": "P4_2/nmc (137)", "conventional_cell_ang": [[3.601, 0.0, 0.0], [0.0, 3.601, 0.0], [0.0, 0.0, 5.227]], "supercell_ang": [[10.803, 0.0, 10.454], [0.0, 10.803, 10.454], [-10.803, 0.0, 10.454]], "lowest_form": ["F 0.00 0.00 0.00", "O 0.00 -2.09 1.08", "O -0.01 2.09 1.08", "O -2.09 0.00 -1.09", "O 2.09 0.01 -1.09", "O 1.78 0.00 1.62", "O -1.78 0.00 1.62", "O 0.00 -1.78 -1.63", "O 0.00 1.78 -1.63", "Zr 1.73 -1.73 -0.01", "Zr 1.73 1.73 0.00", "Zr -1.73 -1.73 0.00", "Zr -1.73 1.73 -0.01", "Zr 0.00 0.00 2.67", "Zr 0.00 0.00 -2.67", "O 0.00 1.80 3.65", "O 0.00 -1.80 3.65", "O -1.80 0.00 -3.66", "O 1.80 0.00 -3.66", "O 3.54 -1.80 1.01", "O -3.54 1.80 1.01", "O -1.80 -3.54 -1.01", "O 3.55 1.80 1.00", "O 1.80 3.54 -1.01", "O 1.80 -3.55 -1.01", "O -3.55 -1.80 1.00", "O -1.80 3.55 -1.01", "Zr 3.60 0.00 2.62", "Zr -3.60 0.00 2.62", "O 1.83 3.73 1.62", "Zr 0.00 -3.60 -2.62", "Zr 0.00 3.60 -2.63", "O -3.73 1.83 -1.62", "O 3.73 -1.83 -1.62", "O -1.83 -3.73 1.62", "O -3.74 -1.83 -1.63", "O 1.83 -3.74 1.62", "O 3.74 1.83 -1.63", "O -1.83 3.74 1.62", "Zr 0.00 3.64 2.62", "Zr 0.00 -3.64 2.63", "Zr -3.64 0.00 -2.63", "Zr 3.64 0.00 -2.63"], "highest_saddle": ["F 0.00 0.00 0.00", "Zr 1.10 -0.87 -1.47", "Zr -1.10 0.88 1.47", "O 1.87 1.00 -0.75", "O -1.87 -1.00 0.75", "O -0.89 -0.97 -2.22", "O 0.89 0.97 2.22", "O 0.73 -2.59 -0.26", "O -0.73 2.59 0.26", "O -2.81 1.00 -0.24", "O 2.81 -1.00 0.24", "Zr -2.70 -0.91 -1.22", "Zr 2.70 0.91 1.22", "Zr -1.00 -2.72 1.33", "Zr 1.00 2.72 -1.33", "O -0.94 -0.75 3.01", "O 0.94 0.75 -3.01", "O 0.80 -2.61 2.37", "O -0.80 2.61 -2.37", "O -2.89 1.01 2.46", "O 2.90 -1.01 -2.46", "Zr -2.62 2.67 -1.38", "Zr 2.62 -2.67 1.38", "O -2.67 0.90 -2.88", "O 2.67 -0.90 2.88", "O -2.90 -2.79 -0.34", "O 2.90 2.79 0.34", "O 0.97 -2.66 -2.89", "O -0.97 2.66 2.89", "Zr -0.89 0.90 -3.95", "Zr 0.89 -0.90 3.95"]}, "notes_on_the_results": {"doubts": ["With this defect the whole of the smaller supercell can distort from the tetragonal structure, and fall in r²SCAN by 0.4 eV. The barrier is for a host that doesn't, and since the search sets aside any path on which it does, a lower one is likelier than usual."]}, "warnings_in_any_run_including_those_set_aside": {"cutoff_below_recommended": "The cutoff of 420 eV is below the recommended 500 eV.", "changed_orbitals": "An atom's p, d or f electrons moved to other orbitals or atoms between two SCF runs.", "lost_moment": "An atom or the cell lost its initial magnetic moment."}, "run_times": ["a first look at one charge, with several r²SCAN relaxations side by side, in our DFT code (97 atoms): 304 s on 16 vCPUs (AMD EPYC).", "a stretch of the search, which is many r²SCAN relaxations and elastic bands, in our DFT code, 2 runs (97 to 217 atoms): 1,645 to 1,714 s each on 16 vCPUs (AMD EPYC).", "r²SCAN single point, in our DFT code, 2 runs (97 atoms): 25 to 27 s each on 16 vCPUs (AMD EPYC).", "r²SCAN single point, at the higher cutoff and on the finer mesh, in our DFT code, 3 runs (217 atoms): 49 to 67 s each on 16 vCPUs (AMD EPYC).", "relaxations in r²SCAN and then in HSE06, in our DFT code (97 atoms): 94 s on 16 vCPUs (AMD EPYC).", "elastic bands in r²SCAN and then in HSE06, with their ends' relaxations, in our DFT code, 2 runs (97 atoms): 486 to 686 s each on 16 vCPUs (AMD EPYC).", "HSE06 single point, in our DFT code (97 atoms): 77 s on 16 vCPUs (AMD EPYC).", "r²SCAN single points that test a closed shell against spin-polarised states, in our DFT code, 3 runs (97 to 217 atoms): 57 to 133 s each on 16 vCPUs (AMD EPYC)."]}